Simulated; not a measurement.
{"formula": "NaZnSiO3(OH)", "space_group": "P2_12_12_1", "property": "dielectric response", "method": {"name": "r²SCAN perturbation theory, at 0 K", "program": "dft"}, "notes": ["Any group that turns in the real crystal, and would add to the static permittivity, is held here in one orientation.", "The indices and the reflectance, at normal incidence, hold well below the gap and above the vibrations, and the polarisability is by Clausius and Mossotti's relation. A single permittivity is a mean over directions, and the single index and the reflectance follow from the mean electronic permittivity. The principal indices are listed lowest first, and the birefringence is their spread.", "Tensors have x along a and y in the plane of a and b, and a Born tensor is that of the atom at its site's listed position, with a row for each direction of the field. An element's sites are numbered in the structure's order.", "The listed frequencies are harmonic, at Γ and transverse, with each degenerate set given once. Stability away from Γ wasn't calculated.", "The static permittivity is for a cell that keeps its shape, so it leaves out any part from a piezoelectric strain.", "The remaining notes are on the crystal's structure and ground state.", "The gap in r²SCAN is typically 20 to 30% too narrow, by our tests."], "caution": "Some of these results are doubtful; see the notes after them.", "values": {"static_permittivity": 6.92, "electronic_permittivity": 2.61, "ionic_permittivity": 4.31, "refractive_index": 1.62, "principal_refractive_indices": [1.603, 1.612, 1.631], "birefringence": 0.028, "reflectance_below_the_gap": 0.055, "electronic_polarisability_Å3_per_formula_unit": 7.67, "static_permittivity_tensor": [[6.07, 0, 0], [0, 7.78, 0], [0, 0, 6.92]], "electronic_permittivity_tensor": [[2.57, 0, 0], [0, 2.66, 0], [0, 0, 2.6]], "born_charges_e": [{"site": "Na", "mean": 1.11, "tensor": [[1.16, 0, 0], [-0.03, 1.07, 0.02], [0.03, 0.07, 1.1]]}, {"site": "Zn", "mean": 2.03, "tensor": [[2.05, 0.01, -0.02], [-0.09, 1.99, 0.04], [0.04, 0.02, 2.05]]}, {"site": "H", "mean": 0.78, "tensor": [[0.36, -0.24, -0.06], [-0.48, 1.56, 0.41], [-0.1, 0.36, 0.43]]}, {"site": "Si", "mean": 2.92, "tensor": [[2.9, 0.24, -0.19], [-0.03, 2.87, -0.03], [0.33, -0.1, 3.0]]}, {"site": "O1", "mean": -1.81, "tensor": [[-1.21, -0.02, -0.08], [-0.12, -1.85, -0.09], [-0.21, -0.01, -2.37]]}, {"site": "O2", "mean": -1.58, "tensor": [[-1.17, -0.04, 0.17], [0.03, -2.39, 0.09], [0.13, -0.04, -1.17]]}, {"site": "O3", "mean": -1.79, "tensor": [[-1.85, 0.06, 0.4], [0.02, -1.97, -0.44], [0.36, -0.44, -1.55]]}, {"site": "O4", "mean": -1.67, "tensor": [[-2.24, 0.07, 0.3], [0.18, -1.29, -0.13], [0.43, -0.15, -1.48]]}], "infrared_active_frequencies_cm-1": [82, 98, 100, 107, 121, 123, 124, 140, 143, 151, 155, 157, 166, 170, 173, 182, 183, 186, 189, 194, 202, 218, 229, 238, 258, 260, 262, 301, 309, 328, 330, 334, 346, 379, 384, 396, 439, 446, 454, 501, 504, 511, 525, 546, 550, 562, 583, 584, 813, 822, 828, 886, 887, 924, 930, 931, 942, 954, 962, 984, 1031, 1033, 1061, 1227, 1234, 1239, 2821, 2873, 2894], "permittivity_that_each_adds": [0.17, 0.01, 0.07, 0.0, 0.1, 0.21, 0.06, 0.26, 0.14, 0.02, 0.15, 0.01, 0.44, 0.13, 0.01, 0.0, 0.04, 0.21, 0.07, 0.09, 0.01, 0.34, 0.07, 0.08, 0.2, 0.01, 0.07, 0.01, 0.0, 0.07, 0.09, 0.0, 0.03, 0.04, 0.01, 0.01, 0.12, 0.02, 0.0, 0.13, 0.04, 0.03, 0.07, 0.01, 0.01, 0.08, 0.01, 0.01, 0.01, 0.03, 0.0, 0.09, 0.04, 0.01, 0.01, 0.11, 0.12, 0.0, 0.0, 0.0, 0.03, 0.0, 0.01, 0.0, 0.01, 0.01, 0.06, 0.0, 0.0], "other_optical_frequencies_cm-1": [67, 88, 100, 125, 146, 154, 168, 187, 226, 249, 293, 328, 393, 432, 487, 517, 568, 823, 910, 922, 943, 1034, 1221, 2815], "highest_polar_longitudinal_frequency_cm-1": 2924}, "structure": {"cell": {"a": 5.143, "b": 7.648, "c": 9.359}, "sites": [["Na", "4a", 0.0263, 0.2085, 0.3342], ["Zn", "4a", 0.0224, 0.1102, 0.9897], ["H", "4a", 0.0252, 0.2815, 0.6232], ["Si", "4a", 0.0111, 0.4853, 0.8386], ["O", "4a", 0.0815, 0.9625, 0.8263], ["O", "4a", 0.107, 0.1683, 0.5912], ["O", "4a", 0.1321, 0.832, 0.5691], ["O", "4a", 0.1752, 0.5187, 0.3501]], "relaxed_in": "r²SCAN", "starting_structure": "a calculated one from the Materials Project"}, "ground_state": {"method": "r²SCAN", "program": "dft", "energy_above_hull_meV_per_atom": 0, "magnetic_order": "none"}, "notes_on_the_results": {"notes": ["Of the 4.31 that the ions add to the mean permittivity, 0.44 comes from the vibration at 166 cm⁻¹ (kinetic energy 40% O, 24% Zn, 20% Na and 16% Si). The lowest vibration that adds 0.1 or more is at 82 cm⁻¹ (54% O and 35% Zn), and adds 0.17. The polar vibrations' mean frequency, weighted by what each adds and taken over inverse squares, is 177 cm⁻¹.", "The lowest optical vibration's kinetic energy is 42% O, 39% Zn and 14% Si, and the highest one's 93% H.", "A proton lies in a short hydrogen bond, which harmonic vibrations describe poorly."], "on_the_method": {"known_error": "In our tests against measurements, in r²SCAN, electronic permittivities of main-group and closed-shell compounds were typically 4% too high (65 crystals), and static ones under 20 were 4% off (85, mostly measured at room temperature), but no tested crystal was molecular or hydrogen-bonded."}}, "run_times": {"this_property": ["r²SCAN DFPT Γ-point phonons, permittivity and Born charges with their ground state (32 atoms, 45 k-points, further k-points of its own for the field's response): 3.9 min on 16 vCPUs (Intel Xeon)."]}}